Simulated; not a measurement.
{"formula": "MgPtZn4", "space_group": "P6/mmm", "property": "optical response and colour of a metal", "method": {"name": "r²SCAN", "program": "dft", "known_error": "In our tests on 21 metals, its reflectance near 633 nm missed the measured one by 4 percentage points in the median, but by 19 to 28 in copper, TiN and AuAl₂, and in an earlier test by 38 in VN."}, "notes": ["The spectrum is that of independent particles, without local fields or spin–orbit coupling. The free electrons' damping isn't calculated, but taken as 0.1 eV. The transitions between bands are smeared by 0.1 eV, and their lifetimes, which would smooth peaks and dips, are left out.", "A reflectance is a flat surface's at normal incidence, and the colour is that of its mirror reflection in daylight. They and ε are means over polarisations. The film is free-standing and has that mean ε, and the sunlight is AM1.5G. The sphere is far smaller than the wavelength, and a value for a range is a mean over photon energy.", "The lowest plasmon is taken as the first energy at which ε₁ rises through zero with an ε₂ under 2, or under 5 if that zero is sharp. The strongest peak of energy loss can lie far higher. Over 8 eV ε₁ often grazes zero, so the plasmon can be many eV wide, and another zero could have counted. Its energy hasn't been tested against measurement."], "values": {"unscreened_plasma_energy_of_free_electrons_eV": 7.1, "least_unscreened_plasma_energy_over_polarisations_eV": 5.74, "polarisation_of_plasmon_and_onset": "across c", "lowest_plasmon_eV": 13.03, "interband_onset_eV": null, "reflectance_percent": {"450 nm": 63, "550 nm": 66, "633 nm": 71, "650 nm": 70}, "permittivity_at_633_nm": {"ε1": -15, "ε2": 23}, "interband_ε2": {"0.5 eV": 46, "0.75 eV": 47, "1 eV": 33, "1.25 eV": 31, "1.5 eV": 26, "2 eV": 21, "3 eV": 12, "5 eV": 6.5}, "plasmonic_quality_−ε1/ε2_at_633_nm": 0.65, "colour_CIELAB": {"L*": 86, "a*": 1, "b*": 3, "C*": 3}, "sunlight_absorbed_by_an_opaque_piece_percent": 28, "daylight_through_a_10_nm_film_percent": 20, "width_of_hyperbolic_range_eV": 0.0, "absorption_of_a_small_sphere_in_water_um2_per_um3": {"400 to 700 nm": 14, "700 to 1350 nm": 3.6}, "mean_interband_ε2_from_800_to_2500_nm": 37}, "structure": {"cell": {"a": 4.335, "c": 5.398}, "sites": [["Mg", "1a", 0, 0, 0], ["Pt", "1b", 0, 0, 0.5], ["Zn", "4h", "1/3", "2/3", 0.2618]], "relaxed_in": "r²SCAN", "starting_structure": "a calculated one from the Alexandria database"}, "ground_state": {"method": "r²SCAN", "program": "dft", "energy_above_hull_meV_per_atom": 71, "magnetic_order": "none"}, "notes_on_the_results": {"notes": ["The free electrons' plasma energy is 7.10 eV (7.7 across c and 5.7 along c). The plasmon is given for light polarised across c, where the crystal conducts best. With the transitions between bands, the lowest plasmon lies at 13.03 eV, where that polarisation's ε₁ rises through zero and ε₂, with the free electrons' part, is 1.0.", "Up to 8 eV, the mean ε₂ of the transitions between bands has a local peak of 54 at 0.6 eV. For light polarised across c, the ε₂ of the transitions between bands is already over 1 at 0.3 eV, the lowest energy that is looked at, so no onset is given. A clear window, in which it stays under 1 just above the plasmon, is looked for only where the plasmon lies under 5 eV.", "At 633 nm, depending on the polarisation, it reflects 73% across c and 67% along c, a contrast of 6 points.", "The absorption of a small sphere of it in water has no strong, clear peak between 0.5 and 5 eV, but rises to 82 μm² per μm³ by 5 eV. The sphere's plasmon needs ε₁ near −3.5 and a small ε₂.", "The remaining notes are on the crystal's structure and ground state.", "The crystal's relaxation began in space group C2/m with 6 atoms in the primitive cell, and ended within 0.03 Å of the higher symmetry of space group P6/mmm."]}, "run_times": {"this_property": ["r²SCAN single point with independent-particle optics (6 atoms, 700 k-points, 350-point k-mesh for the optics, 72 bands, k·p interpolation between the k-points): 85 s on 4 vCPUs (Intel Xeon)."]}}